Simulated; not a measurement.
{"material": "amorphous SiO₂/largely crystalline HfO₂ with an oxide layer of 75% V and 25% Zr", "family": "dipole layers between amorphous silica and largely crystalline hafnia", "design": {"dopant": "Zr", "codopant": "V", "share": 75}, "added_cations_1e14_per_cm2": {"V": 5.44, "Zr": 1.81}, "method": "Learned potentials made this structure. NEP89 quenched the two films, and PET-MAD relaxed them, and then, with every mass set to 25 u, melted the middle of the stack at 5000 K, held it at 3200 K for 4.5 ps, cooled it to 1400 K in 9 ps and then to 100 K, and relaxed it. r²SCAN at 500 eV (PAW, Γ point, dipole correction) then relaxed it for up to 12 steps, towards 0.12 eV/Å. Atoms tagged 0 stayed where the potentials put them, and those tagged 2 moved as one body. The undoped stacks' and crystalline oxides' values were calculated beforehand in the DFT code, with the same PAW files. A threshold shift is the vacuum step of a blank, which is the same stack with a layer of HfO₂, less this stack's.", "check_against_measurements": "This method missed its check: for six elements, differences between mean shifts were 0.32 V off, where 0.25 was allowed and predicting no change gives 0.44. That supports a large change's direction, and not its size. The other quantities are unchecked. No measured shift was compared for V. No measured shift was compared for Zr.", "limits": "There is no silicon channel, gate metal or fixed charge, and the layer was put at the interface by hand. The potentials have no explicit long-range electrostatics. PET-MAD's energies favour large dipoles more than r²SCAN's do, so it probably exaggerates differences between layers. The slab's free faces can set its gap. The melt's height is fixed by an assumed volume for each oxide, which the added thickness mostly repeats.", "note": "This is one small glass. Its step scatters from glass to glass by 0.6 to 1.2 V, depending on the layer, so only the mean of many is a prediction. A state's shares are as the DFT code divides it among the atoms, and another division would give other shares.", "zero_of_the_shifts": "The blank only adds HfO₂ to HfO₂, which should shift nothing, yet its vacuum step lies 0.26 ± 0.05 V from that of the stack with no layer, for an unknown cause. So the zero of these shifts is unsure by about that much, and those from the blank were mostly more negative than the measured ones. This layer's mean shift is negative from the blank and positive from the stack with no layer, so the calculation doesn't show which way it moves a threshold.", "threshold_shift_of_all_cells_V": {"mean": -0.141, "standard_error": 0.065, "cells": 125, "mean_from_the_stack_with_no_layer": 0.126}, "r2SCAN": {"vacuum_step_hafnia_less_silica_eV": -1.124, "slab_gap_eV": 2.261, "highest_filled_state_shares": {"O": 0.95, "Si": 0.0, "Hf": 0.05, "Zr": 0.0, "V": 0.0}, "lowest_empty_state_shares": {"O": 0.25, "Si": 0.01, "Hf": 0.01, "Zr": 0.0, "V": 0.73}, "threshold_shift_V": -0.553, "largest_force_left_eV_per_angstrom": 0.096, "dopants": {"V": {"effective_coordination_number": 3.96, "oxygen_bond_angstrom": 1.73, "share_of_its_oxygens_on_Si": 0.21, "share_of_its_oxygens_on_Hf": 0.62}, "Zr": {"effective_coordination_number": 6.04, "oxygen_bond_angstrom": 2.135, "share_of_its_oxygens_on_Si": 0.17, "share_of_its_oxygens_on_Hf": 0.67}}, "Si_O_Si_bridges": 44, "oxygens_on_one_Si": 8, "O_O_bonds": 0}, "structure_from_the_learned_potentials": {"cell_angstrom": [10.5, 10.5, 30.0], "elements": "O O O O Si O O Si Si Si O O Si O O O O Si Si O O O O O Si Si O Si O O O O O Si Si Si O Si Si Si Si O O O O O O Si O O O O O O O O O O Si Si Si O O Si O O Si O O O Si O O O Hf O O Hf O O O Hf O O Hf O Hf Hf O O O O Hf Hf Hf O O O Hf Hf O O O O O O O Hf Hf Hf Hf O O Hf Hf O O O O Hf O O Hf Hf O Hf O Hf O O O Hf O O O O O O Hf O O O O O O O Zr V O O V O Zr O O O O O O V O O O O V V O O O V O", "tags": "010010111110011101101110100110101000000001110010011010100001000001101110212112121222212221121112211222222211111112221111121121121212121222221211111111111111111111111111111", "positions_angstrom": [[6.782, 2.084, 7.604], [10.333, 7.884, 10.501], [2.41, 1.189, 8.402], [6.141, 0.869, 5.364], [1.074, 7.094, 11.28], [6.708, 7.78, 6.633], [5.078, 8.652, 10.004], [6.135, 4.584, 14.116], [10.213, 4.947, 9.871], [6.185, 8.612, 11.251], [0.399, 7.27, 15.552], [4.824, 8.987, 5.485], [7.979, 6.825, 7.051], [5.278, 2.066, 12.118], [4.72, 6.157, 9.898], [0.93, 5.565, 10.766], [10.348, 5.186, 8.286], [2.354, 0.532, 9.897], [8.832, 7.371, 9.982], [9.706, 1.882, 8.007], [1.301, 1.361, 10.851], [0.069, 4.731, 14.212], [8.86, 5.767, 10.311], [5.014, 4.557, 7.801], [5.243, 0.762, 11.192], [10.426, 5.354, 6.671], [1.465, 5.712, 6.219], [10.322, 2.058, 11.072], [2.039, 9.484, 9.48], [2.702, 5.34, 8.497], [10.196, 3.392, 10.177], [10.083, 3.88, 6.114], [5.347, 4.519, 12.668], [9.359, 0.531, 8.841], [7.016, 2.098, 5.991], [4.957, 0.007, 6.093], [5.346, 5.989, 5.543], [6.513, 0.741, 8.461], [1.21, 9.049, 8.125], [5.143, 7.518, 6.152], [9.977, 2.309, 6.46], [7.678, 8.14, 10.846], [6.019, 3.329, 15.172], [9.803, 2.514, 12.544], [9.336, 6.486, 6.175], [7.905, 10.429, 8.48], [3.702, 0.496, 10.78], [2.366, 6.455, 7.37], [0.948, 1.643, 6.125], [6.08, 10.078, 11.929], [6.062, 1.206, 9.895], [7.331, 5.355, 7.24], [0.859, 7.263, 12.874], [8.602, 1.874, 5.651], [4.092, 3.752, 10.314], [1.222, 7.476, 7.915], [6.362, 3.542, 5.591], [3.753, 7.246, 7.016], [2.174, 0.802, 6.805], [4.242, 7.426, 10.756], [5.979, 4.816, 6.521], [10.334, 9.829, 8.4], [5.356, 10.391, 7.69], [4.13, 4.898, 9.118], [1.809, 9.721, 6.777], [2.655, 7.476, 11.024], [4.46, 3.443, 11.888], [3.577, 0.885, 5.985], [9.347, 0.931, 10.408], [3.091, 3.189, 12.779], [1.514, 7.407, 14.345], [8.545, 7.534, 8.371], [7.622, 5.58, 22.809], [1.353, 2.389, 14.61], [2.37, 6.7, 23.106], [2.333, 7.013, 20.918], [6.918, 3.302, 18.174], [9.372, 1.448, 23.107], [9.31, 1.705, 21.114], [7.62, 8.107, 22.617], [2.547, 5.499, 17.18], [4.12, 4.116, 24.206], [4.112, 2.859, 22.623], [5.871, 8.072, 24.569], [2.37, 1.451, 23.107], [5.248, 7.528, 12.08], [5.872, 6.698, 23.101], [4.12, 9.365, 24.204], [2.373, 5.266, 24.636], [3.9, 4.774, 20.002], [0.326, 3.879, 17.002], [0.617, 8.106, 22.62], [7.7, 8.106, 20.506], [1.565, 4.485, 15.706], [2.35, 5.761, 19.202], [5.874, 5.264, 24.629], [0.619, 2.857, 22.624], [6.188, 4.094, 20.59], [5.302, 2.965, 17.017], [5.872, 1.448, 23.106], [9.371, 2.821, 24.577], [2.368, 8.073, 24.575], [5.871, 0.012, 24.632], [2.372, 0.014, 24.633], [4.12, 0.334, 22.813], [7.62, 2.856, 22.621], [9.128, 8.204, 17.172], [9.102, 10.231, 18.124], [7.606, 2.619, 20.358], [8.928, 3.335, 17.329], [2.516, 0.606, 18.849], [5.774, 0.961, 17.455], [7.162, 9.264, 18.184], [0.62, 9.362, 24.204], [7.621, 9.361, 24.202], [9.372, 0.011, 24.634], [5.838, 6.924, 20.964], [2.467, 1.787, 20.851], [4.205, 7.121, 18.873], [0.437, 2.67, 20.375], [9.417, 7.016, 21.056], [7.622, 0.332, 22.815], [0.559, 8.225, 20.544], [4.183, 8.457, 20.406], [9.37, 8.07, 24.572], [4.241, 2.88, 20.528], [2.446, 8.084, 16.892], [7.622, 4.114, 24.202], [3.824, 2.3, 18.599], [9.37, 5.264, 24.631], [5.059, 4.98, 17.447], [0.622, 4.113, 24.208], [4.345, 10.064, 19.099], [5.87, 2.824, 24.574], [0.567, 9.653, 17.606], [0.622, 0.33, 22.814], [0.623, 5.578, 22.815], [2.37, 2.823, 24.579], [9.373, 6.697, 23.102], [4.112, 8.108, 22.619], [0.733, 7.161, 18.738], [4.12, 5.582, 22.814], [6.093, 9.365, 20.531], [7.56, 6.646, 19.039], [4.53, 8.777, 15.664], [0.656, 1.307, 18.962], [4.299, 6.581, 16.289], [3.254, 9.796, 15.463], [3.398, 3.332, 15.648], [1.252, 4.392, 19.947], [9.248, 3.744, 13.797], [3.65, 0.7, 14.371], [5.732, 5.561, 19.343], [5.377, 5.819, 14.838], [2.821, 0.223, 16.823], [2.615, 6.262, 14.727], [5.772, 1.627, 20.924], [9.225, 3.459, 19.352], [2.078, 8.953, 14.436], [0.797, 8.027, 17.166], [8.417, 5.41, 16.787], [7.729, 4.676, 13.62], [8.899, 2.948, 15.16], [9.38, 9.311, 19.982], [6.149, 10.476, 18.809], [7.909, 6.925, 17.287], [7.626, 0.849, 19.33], [8.974, 1.362, 17.127], [6.391, 7.231, 16.714], [2.938, 2.302, 14.301], [2.179, 9.476, 20.144]]}, "structure_after_r2SCAN": {"cell_angstrom": [10.5, 10.5, 30.0], "elements": "O O O O Si O O Si Si Si O O Si O O O O Si Si O O O O O Si Si O Si O O O O O Si Si Si O Si Si Si Si O O O O O O Si O O O O O O O O O O Si Si Si O O Si O O Si O O O Si O O O Hf O O Hf O O O Hf O O Hf O Hf Hf O O O O Hf Hf Hf O O O Hf Hf O O O O O O O Hf Hf Hf Hf O O Hf Hf O O O O Hf O O Hf Hf O Hf O Hf O O O Hf O O O O O O Hf O O O O O O O Zr V O O V O Zr O O O O O O V O O O O V V O O O V O", "tags": "010010111110011101101110100110101000000001110010011010100001000001101110212112121222212221121112211222222211111112221111121121121212121222221211111111111111111111111111111", "positions_angstrom": [[6.782, 2.084, 7.604], [10.362, 7.875, 10.408], [2.41, 1.189, 8.402], [6.141, 0.869, 5.364], [1.109, 7.102, 11.18], [6.708, 7.78, 6.633], [5.131, 8.642, 9.974], [6.241, 4.663, 13.93], [10.223, 4.939, 9.861], [6.217, 8.621, 11.242], [0.475, 7.368, 15.369], [4.824, 8.987, 5.485], [7.979, 6.825, 7.051], [5.261, 2.075, 12.112], [4.756, 6.14, 9.891], [0.956, 5.558, 10.724], [10.348, 5.186, 8.286], [2.377, 0.517, 9.889], [8.844, 7.361, 9.972], [9.706, 1.882, 8.007], [1.329, 1.349, 10.836], [0.179, 4.782, 14.039], [8.875, 5.759, 10.317], [5.014, 4.557, 7.801], [5.256, 0.768, 11.191], [10.426, 5.354, 6.671], [1.465, 5.712, 6.219], [10.358, 2.049, 11.036], [2.054, 9.474, 9.47], [2.702, 5.34, 8.497], [10.228, 3.382, 10.145], [10.083, 3.88, 6.114], [5.416, 4.56, 12.507], [9.359, 0.531, 8.841], [7.016, 2.098, 5.991], [4.957, 0.007, 6.093], [5.346, 5.989, 5.543], [6.513, 0.741, 8.461], [1.21, 9.049, 8.125], [5.143, 7.518, 6.152], [9.977, 2.309, 6.46], [7.711, 8.144, 10.848], [6.125, 3.403, 14.969], [9.858, 2.516, 12.501], [9.336, 6.486, 6.175], [7.905, 10.429, 8.48], [3.726, 0.468, 10.766], [2.366, 6.455, 7.37], [0.948, 1.643, 6.125], [6.109, 10.088, 11.914], [6.073, 1.219, 9.895], [7.331, 5.355, 7.24], [0.849, 7.314, 12.75], [8.602, 1.874, 5.651], [4.083, 3.721, 10.26], [1.222, 7.476, 7.915], [6.362, 3.542, 5.591], [3.753, 7.246, 7.016], [2.174, 0.802, 6.805], [4.289, 7.423, 10.728], [5.979, 4.816, 6.521], [10.334, 9.829, 8.4], [5.356, 10.391, 7.69], [4.13, 4.898, 9.118], [1.809, 9.721, 6.777], [2.696, 7.462, 10.951], [4.479, 3.465, 11.829], [3.577, 0.885, 5.985], [9.363, 0.926, 10.404], [3.102, 3.282, 12.714], [1.591, 7.47, 14.166], [8.545, 7.534, 8.371], [7.748, 5.697, 22.53], [1.42, 2.356, 14.499], [2.496, 6.816, 22.827], [2.476, 7.121, 20.645], [7.068, 3.412, 17.969], [9.498, 1.565, 22.828], [9.444, 1.842, 20.852], [7.746, 8.223, 22.338], [2.717, 5.595, 16.945], [4.246, 4.233, 23.927], [4.238, 2.976, 22.344], [5.997, 8.189, 24.29], [2.496, 1.568, 22.828], [5.268, 7.544, 12.062], [5.999, 6.815, 22.822], [4.246, 9.482, 23.925], [2.499, 5.382, 24.357], [4.033, 4.904, 19.736], [0.469, 4.017, 16.794], [0.744, 8.223, 22.341], [7.828, 8.26, 20.209], [1.73, 4.557, 15.496], [2.477, 5.866, 18.95], [6.0, 5.381, 24.35], [0.745, 2.974, 22.346], [6.276, 4.211, 20.364], [5.435, 3.035, 16.819], [5.998, 1.565, 22.827], [9.498, 2.938, 24.298], [2.494, 8.19, 24.296], [5.997, 0.129, 24.353], [2.498, 0.131, 24.354], [4.246, 0.45, 22.535], [7.746, 2.973, 22.343], [9.255, 8.364, 16.984], [9.287, 10.403, 17.946], [7.747, 2.786, 20.112], [9.066, 3.489, 17.126], [2.643, 0.706, 18.621], [5.948, 1.033, 17.335], [7.343, 9.351, 18.195], [0.747, 9.478, 23.926], [7.748, 9.478, 23.924], [9.498, 0.128, 24.355], [5.956, 7.05, 20.676], [2.588, 1.9, 20.578], [4.352, 7.245, 18.572], [0.57, 2.777, 20.125], [9.528, 7.142, 20.77], [7.748, 0.448, 22.536], [0.677, 8.332, 20.291], [4.301, 8.553, 20.155], [9.496, 8.186, 24.293], [4.362, 3.011, 20.259], [2.566, 8.208, 16.614], [7.749, 4.231, 23.923], [3.947, 2.424, 18.34], [9.496, 5.38, 24.352], [5.208, 5.048, 17.212], [0.748, 4.23, 23.93], [4.478, 10.22, 18.954], [5.996, 2.941, 24.295], [0.712, 9.79, 17.327], [0.748, 0.447, 22.535], [0.749, 5.695, 22.537], [2.496, 2.94, 24.3], [9.499, 6.814, 22.824], [4.238, 8.225, 22.341], [0.865, 7.268, 18.479], [4.246, 5.699, 22.536], [6.194, 9.498, 20.403], [7.722, 6.722, 18.8], [4.669, 8.821, 15.423], [0.746, 1.366, 18.735], [4.446, 6.688, 16.105], [3.356, 9.798, 15.28], [3.5, 3.323, 15.506], [1.39, 4.499, 19.689], [9.335, 3.832, 13.643], [3.72, 0.694, 14.161], [5.869, 5.671, 19.089], [5.516, 5.917, 14.65], [2.993, 0.287, 16.628], [2.685, 6.316, 14.51], [5.896, 1.721, 20.585], [9.376, 3.621, 19.138], [2.188, 9.0, 14.199], [0.909, 8.155, 16.938], [8.556, 5.556, 16.539], [7.824, 4.766, 13.412], [8.949, 3.073, 15.012], [9.557, 9.473, 19.794], [6.303, 10.627, 18.751], [8.052, 7.063, 17.067], [7.818, 0.992, 19.159], [9.114, 1.513, 16.945], [6.515, 7.369, 16.54], [2.999, 2.284, 14.177], [2.294, 9.57, 19.874]]}, "run_times": ["melt and quench of 2 cells with the learned potential PET-MAD, 64 runs (171 atoms): 2,370 to 6,006 s each on 4 vCPUs (AMD EPYC, Intel Xeon).", "r²SCAN relaxation, 128 runs (171 atoms): 114 to 1,258 s each on 16 vCPUs (AMD EPYC, Intel Xeon).", "HSE06 single point, 3 runs (171 atoms): 1,173 to 1,382 s each on 16 vCPUs (Intel Xeon)."]}